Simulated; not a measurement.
{"formula": "Rb3Pr2YSe6", "space_group": "C2/m", "property": "refractive index and optical absorption", "method": {"name": "r²SCAN+rVV10 by independent particles, moved to HSE06's gap, without excitons, local fields, phonons or spin–orbit coupling", "program": "our DFT code", "known_error": "We have no test with 4f electrons held in the core, and in our tests on 54 other crystals with direct gaps over 1.2 eV, it missed the refractive index measured below the gap by 3% on average."}, "notes": ["The 4f electrons of Pr are held in the core, so every transition from or to them is missing, and the real crystal can absorb light below these onsets.", "The onsets share the error of HSE06's gap. In our tests on six semiconductors with 4f electrons in the core, HSE06's gap was narrower than the measured one, mostly an edge of absorption, by 0.35 eV on average and by up to 0.6.", "Coordinates of k are in the reciprocal axes of the conventional cell.", "The remaining notes are on the crystal's structure and ground state.", "Pr is calculated as trivalent, with its 4f electrons held in the core, so their moment and levels are left out. Its PAW file is pslibrary's, regenerated with an added f projector that was set by agreement with VASP.", "The gap in r²SCAN+rVV10 is usually too narrow, but the 4f levels that are left out, above all Pr's and Tb's, can really lie inside a wide gap, and make the real one narrower still."], "structure": {"cell": {"a": 7.474, "b": 12.945, "c": 8.294, "beta": 107.5}, "sites": [["Rb", "2a", 0, 0, 0], ["Rb", "4g", 0, 0.3312, 0], ["Pr", "4h", 0, 0.1664, 0.5], ["Y", "2d", 0, 0.5, 0.5], ["Se", "4i", 0.244, 0, 0.7031], ["Se", "8j", 0.2293, 0.3381, 0.7023]], "relaxed_in": "r²SCAN+rVV10", "starting_structure": "a calculated one from the Alexandria database"}, "values": {"refractive_index_at_long_wavelengths": 2.27, "electronic_permittivity": 5.13, "refractive_index_at_589_nm": 2.42, "refractive_index_at_589_nm_by_polarisation": {"perpendicular to the ab plane": 2.31, "along b": 2.47, "along a": 2.47}, "birefringence_at_long_wavelengths": 0.118, "birefringence_at_589_nm": 0.165, "abbe_number": 10, "onset_of_direct_absorption_at_1_per_μm_eV": 3.27, "onset_above_band_gap_eV": 0.58, "onset_of_direct_absorption_at_10_per_μm_eV": 3.39, "direct_absorption_at_589_nm_per_μm": 0, "efficiency_of_an_ideal_solar_cell_0.5_μm_thick_by_direct_absorption_percent": 2.1}, "ground_state": {"method": "r²SCAN+rVV10", "program": "our DFT code", "energy_above_hull_meV_per_atom": 4, "magnetic_order_without_4f_moments": "none"}, "notes_on_the_results": {"notes": ["Every transition is moved up by 0.52 eV, which makes the least direct gap 3.08 eV, as in HSE06. The band gap in HSE06 is 2.68 eV, and without phonons nothing is absorbed between the two.", "The transition across r²SCAN+rVV10's least direct gap, at a point near k = (0.5, 0.39, −0.47), is forbidden or nearly so: its Kane energy 2|p|²/m is under 0.01 eV. The first transition at that point whose mean Kane energy is 1 eV or more lies 0.22 eV higher.", "The polarisations' onsets lie close together: their spread, from where one reaches 1 per μm to where all do, is 0.04 eV.", "Up to 10 eV, the mean ε₂, smoothed by 0.1 eV, has peaks of 7.9 at 3.9 eV and 8.2 at 6.6 eV.", "Sunlight (AM1.5G) offers 4.2 mA/cm² above the band gap of 2.68 eV, of which a film 500 nm thick on a mirror, with no reflection at its front, absorbs 1.0 by direct transitions. With only the radiative loss of a perfect absorber with that gap, a film's efficiency would be 2.1%. With so indirect a gap a real film also absorbs with a phonon's help, as silicon does, and could be far more efficient."]}, "run_times": {"this_property": ["Our DFT code, HSE06 single point with band energies (12 atoms, 3×3×3 k-mesh, bands at 6 k-points): 3.3 min on 16 vCPUs (Intel Xeon).", "Our DFT code, r²SCAN+rVV10 single point with independent-particle optics (12 atoms, 48 k-points, 160 bands, k·p interpolation between the k-points): 3.7 min on 4 vCPUs (Intel Xeon).", "Our DFT code, r²SCAN+rVV10 single point with independent-particle optics (12 atoms, 48 k-points, 1 k-point for the optics, 43 empty bands): 68 s on 4 vCPUs (Intel Xeon).", "Together these used 72 vCPU-minutes."]}}